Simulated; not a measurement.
{"formula": "Y3GaO", "space_group": "Cmcm", "property": "surface energy and work function", "of": {"face": "(0 1 0)", "termination": "half a plane of O, with Y at 0.65 Å beneath it as cut"}, "method": {"name": "r²SCAN on a slab", "program": "dft", "known_error": "In our r²SCAN tests on four faces of Fe and Ni, work functions were 0.25 to 1.0 eV too low, and Fe's mean surface energy matched measurement; other magnets' are untested."}, "notes": ["The slab was started in the crystal's magnetic order, and no other was tried at the face.", "The surface stress is rough: in our test on one face of a metal, it went from 0.8 to 1.9 N/m with the mesh and the thickness.", "The cut leaves half of one plane on each side, and a face that ends in a whole plane can have very different values.", "The cut breaks 29.0 Y–Y (3.28 to 3.44 Å) and 17.4 Y–O (2.44 to 2.46 Å) bonds per nm², for the two new faces together.", "The slab is bare and stoichiometric. A learned potential (PET-OMat) chose its cut and starting positions, from which r²SCAN relaxed it. A reconstruction may have been missed, and no other thickness was tried."], "caution": "The crystal's structure or ground state is in some doubt; see the notes after the results.", "values": {"surface_energy_J_per_m2": 1.04, "work_function_eV": 3.19, "tensile_surface_stress_averaged_over_directions_N_per_m": -0.1, "outer_atoms_move_out_from_slab_middle_A": {"O": -0.46}}, "structure": {"cell": {"a": 3.669, "b": 12.217, "c": 9.404}, "sites": [["Y", "4c", 0, 0.0533, 0.25], ["Y", "8f", 0, 0.3714, 0.0498], ["Ga", "4c", 0, 0.7472, 0.25], ["O", "4a", 0, 0, 0]], "relaxed_in": "r²SCAN", "starting_structure": "a calculated one from the Alexandria database", "slab": {"atoms": 40, "thickness_A": 12.2, "surface_cell": {"a": 7.34, "b": 9.4, "gamma": 90.0}}}, "ground_state": {"method": "r²SCAN", "program": "dft", "energy_above_hull_meV_per_atom": 36, "magnetic_order": "antiferromagnetic"}, "notes_on_the_results": {"notes": ["The remaining notes are on the crystal's structure and ground state.", "Only some starts reach its moments, and DFT often gives such a metal moments that the real one lacks, so this one's may not be real."]}, "run_times": {"this_property": ["The learned potential PET-OMat, first guess at the structure, which DFT may not use (20 atoms): 9 s on 4 vCPUs (AMD EPYC).", "The learned potential PET-OMat, screening and relaxations of candidate slabs, 4 runs: from 44 s (at most 96 atoms, 1 face) to 2.3 min (at most 96 atoms, 12 faces) on 16 vCPUs (Intel Xeon), summing to 4.9 min.", "r²SCAN relaxation in a fixed cell, 4 runs (spin-polarised, cell with vacuum): from 2.0 min (40 atoms, 20 k-points, 5 steps) to 11 min (80 atoms, 15 k-points, 6 steps) on 16 vCPUs, summing to 21 min.", "r²SCAN single point, 8 runs (spin-polarised): from 63 s (20 atoms, 525 k-points) to 15 min (80 atoms, 40 k-points, cell with vacuum) on 16 vCPUs, summing to 32 min.", "Together these used 15 vCPU-hours.", "These runs were for 4 cuts of its faces together."]}}